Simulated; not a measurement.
{"series": "dissociative adsorption, as the crystal changes (reaction: AlCl₃(g) → AlCl₂* + Cl*; face: (110); cover of the other sites: H; site: two bonded surface atoms)", "what_changes": "the crystal", "about": "These values are gathered from the members' own records, and the series may have further members that aren't given here. A pair of members is compared in the methods that have both. The methods disagree on it if two put it in opposite orders, each by more than any stated margin, and it's otherwise too close to tell if one is within that margin. Signs are counted likewise. A percentage is null where the mean size is within the margin. Agreement between methods doesn't show that they're right.", "quantities": [{"quantity": "the barrier from the lowest earlier minimum on the surface to the saddle, in eV", "methods_and_checks": ["Plane-wave PAW DFT on slabs in the DFT code, with no zero-point terms. A learned potential proposed the structures, r²SCAN+rVV10 converged them, and any other method is a single point on those. This sort of step missed our check against measurements. Against 3 measured activation energies of hydrides' and HCl's sticking on Si(001) and Ge(001), with zero-point terms added and the lowest of our mechanisms for each, r²SCAN+rVV10 was off by 0.33 eV on average (98% of their mean size), and too low in each. On the same structures the error was 0.26 eV (77%) in HSE06-D3(BJ), 0.21 eV (62%) in rev-vdW-DF2, 0.19 eV (57%) in RPBE. An apparent activation energy of sticking is only a rough measure of the saddle's energy from the gas. RPBE has no dispersion term, so can put a state that dispersion binds, as it does a large adsorbed molecule, far too high. The methods' agreement is therefore also counted without it. A value “on a cluster” is a hybrid's on the slab, corrected to the named method on a cluster that is cut from it, and so isn't independent of that hybrid's."], "members": [{"member": "Ge, at two bonded surface atoms (bare Ge and bare Ge)", "r²SCAN+rVV10": 0.25, "HSE06-D3(BJ)": 0.21, "rev-vdW-DF2": 0.24, "RPBE": 0.24, "ωB97M-V on a cluster": 0.22}, {"member": "Si, at two bonded surface atoms (bare Si and bare Si)", "note": "Its own record lists a doubt. Its path starts with one bond already parted, for which no saddle was located.", "r²SCAN+rVV10": 0.05, "CCSD(T) on a cluster": 0.03, "HSE06-D3(BJ)": 0.04, "rev-vdW-DF2": 0.02, "RPBE": 0.02, "ωB97M-V on a cluster": 0.04}], "agreement": {"margin": 0.03, "all methods but RPBE and ωB97M-V on a cluster and CCSD(T) on a cluster": {"on_each_member's_sign": {"agree": 1, "disagree": 0, "too_close_to_tell": 1}, "on_each_pair's_order": {"agree": 1, "disagree": 0}}, "all methods": {"on_each_member's_sign": {"agree": 1, "disagree": 0, "too_close_to_tell": 1}, "on_each_pair's_order": {"agree": 1, "disagree": 0}}, "HSE06-D3(BJ) against r²SCAN+rVV10": {"on_each_member's_sign": {"agree": 2, "disagree": 0}, "on_each_pair's_order": {"agree": 1, "disagree": 0}, "mean_difference": -0.025, "mean_absolute_difference_as_percent_of_the_mean_size": 16.7, "mean_absolute_difference_in_changes_between_members_as_percent_of_their_mean_size": 15.0}, "rev-vdW-DF2 against r²SCAN+rVV10": {"on_each_member's_sign": {"agree": 1, "disagree": 0, "too_close_to_tell": 1}, "on_each_pair's_order": {"agree": 1, "disagree": 0}, "mean_difference": -0.02, "mean_absolute_difference_as_percent_of_the_mean_size": 13.3, "mean_absolute_difference_in_changes_between_members_as_percent_of_their_mean_size": 10.0}, "RPBE against r²SCAN+rVV10": {"on_each_member's_sign": {"agree": 1, "disagree": 0, "too_close_to_tell": 1}, "on_each_pair's_order": {"agree": 1, "disagree": 0}, "mean_difference": -0.02, "mean_absolute_difference_as_percent_of_the_mean_size": 13.3, "mean_absolute_difference_in_changes_between_members_as_percent_of_their_mean_size": 10.0}, "ωB97M-V on a cluster against r²SCAN+rVV10": {"on_each_member's_sign": {"agree": 2, "disagree": 0}, "on_each_pair's_order": {"agree": 1, "disagree": 0}, "mean_difference": -0.02, "mean_absolute_difference_as_percent_of_the_mean_size": 13.3, "mean_absolute_difference_in_changes_between_members_as_percent_of_their_mean_size": 10.0}}}, {"quantity": "the largest rise on the whole way from the reactants to the products, any desorption included, in eV", "methods_and_checks": ["Plane-wave PAW DFT on slabs in the DFT code, with no zero-point terms. A learned potential proposed the structures, r²SCAN+rVV10 converged them, and any other method is a single point on those. This sort of step missed our check against measurements. Against 3 measured activation energies of hydrides' and HCl's sticking on Si(001) and Ge(001), with zero-point terms added and the lowest of our mechanisms for each, r²SCAN+rVV10 was off by 0.33 eV on average (98% of their mean size), and too low in each. On the same structures the error was 0.26 eV (77%) in HSE06-D3(BJ), 0.21 eV (62%) in rev-vdW-DF2, 0.19 eV (57%) in RPBE. An apparent activation energy of sticking is only a rough measure of the saddle's energy from the gas. RPBE has no dispersion term, so can put a state that dispersion binds, as it does a large adsorbed molecule, far too high. The methods' agreement is therefore also counted without it. A value “on a cluster” is a hybrid's on the slab, corrected to the named method on a cluster that is cut from it, and so isn't independent of that hybrid's."], "members": [{"member": "Ge, at two bonded surface atoms (bare Ge and bare Ge)", "r²SCAN+rVV10": 0.25, "HSE06-D3(BJ)": 0.21, "rev-vdW-DF2": 0.24, "RPBE": 0.24, "ωB97M-V on a cluster": 0.22}, {"member": "Si, at two bonded surface atoms (bare Si and bare Si)", "note": "Its own record lists a doubt. Its path starts with one bond already parted, for which no saddle was located.", "r²SCAN+rVV10": 0.05, "CCSD(T) on a cluster": 0.03, "HSE06-D3(BJ)": 0.04, "rev-vdW-DF2": 0.02, "RPBE": 0.02, "ωB97M-V on a cluster": 0.04}], "agreement": {"margin": 0.03, "all methods but RPBE and ωB97M-V on a cluster and CCSD(T) on a cluster": {"on_each_member's_sign": {"agree": 1, "disagree": 0, "too_close_to_tell": 1}, "on_each_pair's_order": {"agree": 1, "disagree": 0}}, "all methods": {"on_each_member's_sign": {"agree": 1, "disagree": 0, "too_close_to_tell": 1}, "on_each_pair's_order": {"agree": 1, "disagree": 0}}, "HSE06-D3(BJ) against r²SCAN+rVV10": {"on_each_member's_sign": {"agree": 2, "disagree": 0}, "on_each_pair's_order": {"agree": 1, "disagree": 0}, "mean_difference": -0.025, "mean_absolute_difference_as_percent_of_the_mean_size": 16.7, "mean_absolute_difference_in_changes_between_members_as_percent_of_their_mean_size": 15.0}, "rev-vdW-DF2 against r²SCAN+rVV10": {"on_each_member's_sign": {"agree": 1, "disagree": 0, "too_close_to_tell": 1}, "on_each_pair's_order": {"agree": 1, "disagree": 0}, "mean_difference": -0.02, "mean_absolute_difference_as_percent_of_the_mean_size": 13.3, "mean_absolute_difference_in_changes_between_members_as_percent_of_their_mean_size": 10.0}, "RPBE against r²SCAN+rVV10": {"on_each_member's_sign": {"agree": 1, "disagree": 0, "too_close_to_tell": 1}, "on_each_pair's_order": {"agree": 1, "disagree": 0}, "mean_difference": -0.02, "mean_absolute_difference_as_percent_of_the_mean_size": 13.3, "mean_absolute_difference_in_changes_between_members_as_percent_of_their_mean_size": 10.0}, "ωB97M-V on a cluster against r²SCAN+rVV10": {"on_each_member's_sign": {"agree": 2, "disagree": 0}, "on_each_pair's_order": {"agree": 1, "disagree": 0}, "mean_difference": -0.02, "mean_absolute_difference_as_percent_of_the_mean_size": 13.3, "mean_absolute_difference_in_changes_between_members_as_percent_of_their_mean_size": 10.0}}}, {"quantity": "the saddle's energy from the gas, in eV", "methods_and_checks": ["Plane-wave PAW DFT on slabs in the DFT code, with no zero-point terms. A learned potential proposed the structures, r²SCAN+rVV10 converged them, and any other method is a single point on those. This sort of step missed our check against measurements. Against 3 measured activation energies of hydrides' and HCl's sticking on Si(001) and Ge(001), with zero-point terms added and the lowest of our mechanisms for each, r²SCAN+rVV10 was off by 0.33 eV on average (98% of their mean size), and too low in each. On the same structures the error was 0.26 eV (77%) in HSE06-D3(BJ), 0.21 eV (62%) in rev-vdW-DF2, 0.19 eV (57%) in RPBE. An apparent activation energy of sticking is only a rough measure of the saddle's energy from the gas. RPBE has no dispersion term, so can put a state that dispersion binds, as it does a large adsorbed molecule, far too high. The methods' agreement is therefore also counted without it. A value “on a cluster” is a hybrid's on the slab, corrected to the named method on a cluster that is cut from it, and so isn't independent of that hybrid's."], "members": [{"member": "Ge, at two bonded surface atoms (bare Ge and bare Ge)", "r²SCAN+rVV10": -1.34, "HSE06-D3(BJ)": -1.58, "rev-vdW-DF2": -1.02, "RPBE": -0.29, "ωB97M-V on a cluster": -1.5}, {"member": "Si, at two bonded surface atoms (bare Si and bare Si)", "note": "Its own record lists a doubt. Its path starts with one bond already parted, for which no saddle was located.", "r²SCAN+rVV10": -2.09, "CCSD(T) on a cluster": -2.13, "HSE06-D3(BJ)": -2.29, "rev-vdW-DF2": -1.94, "RPBE": -1.18, "ωB97M-V on a cluster": -2.19}], "agreement": {"margin": 0.03, "all methods but RPBE and ωB97M-V on a cluster and CCSD(T) on a cluster": {"on_each_member's_sign": {"agree": 2, "disagree": 0}, "on_each_pair's_order": {"agree": 1, "disagree": 0}}, "all methods": {"on_each_member's_sign": {"agree": 2, "disagree": 0}, "on_each_pair's_order": {"agree": 1, "disagree": 0}}, "HSE06-D3(BJ) against r²SCAN+rVV10": {"on_each_member's_sign": {"agree": 2, "disagree": 0}, "on_each_pair's_order": {"agree": 1, "disagree": 0}, "mean_difference": -0.22, "mean_absolute_difference_as_percent_of_the_mean_size": 12.8, "mean_absolute_difference_in_changes_between_members_as_percent_of_their_mean_size": 5.3}, "rev-vdW-DF2 against r²SCAN+rVV10": {"on_each_member's_sign": {"agree": 2, "disagree": 0}, "on_each_pair's_order": {"agree": 1, "disagree": 0}, "mean_difference": 0.235, "mean_absolute_difference_as_percent_of_the_mean_size": 13.7, "mean_absolute_difference_in_changes_between_members_as_percent_of_their_mean_size": 22.7}, "RPBE against r²SCAN+rVV10": {"on_each_member's_sign": {"agree": 2, "disagree": 0}, "on_each_pair's_order": {"agree": 1, "disagree": 0}, "mean_difference": 0.98, "mean_absolute_difference_as_percent_of_the_mean_size": 57.1, "mean_absolute_difference_in_changes_between_members_as_percent_of_their_mean_size": 18.7}, "ωB97M-V on a cluster against r²SCAN+rVV10": {"on_each_member's_sign": {"agree": 2, "disagree": 0}, "on_each_pair's_order": {"agree": 1, "disagree": 0}, "mean_difference": -0.13, "mean_absolute_difference_as_percent_of_the_mean_size": 7.6, "mean_absolute_difference_in_changes_between_members_as_percent_of_their_mean_size": 8.0}}}, {"quantity": "the reaction energy, in eV", "methods_and_checks": ["Plane-wave PAW DFT on slabs in the DFT code, with no zero-point terms. A learned potential proposed the structures, r²SCAN+rVV10 converged them, and any other method is a single point on those. This sort of step missed our check against measurements. Against 3 measured activation energies of hydrides' and HCl's sticking on Si(001) and Ge(001), with zero-point terms added and the lowest of our mechanisms for each, r²SCAN+rVV10 was off by 0.33 eV on average (98% of their mean size), and too low in each. On the same structures the error was 0.26 eV (77%) in HSE06-D3(BJ), 0.21 eV (62%) in rev-vdW-DF2, 0.19 eV (57%) in RPBE. An apparent activation energy of sticking is only a rough measure of the saddle's energy from the gas. RPBE has no dispersion term, so can put a state that dispersion binds, as it does a large adsorbed molecule, far too high. The methods' agreement is therefore also counted without it. A value “on a cluster” is a hybrid's on the slab, corrected to the named method on a cluster that is cut from it, and so isn't independent of that hybrid's."], "members": [{"member": "Ge, at two bonded surface atoms (bare Ge and bare Ge)", "r²SCAN+rVV10": -1.34, "HSE06-D3(BJ)": -1.59, "rev-vdW-DF2": -1.02, "RPBE": -0.29, "ωB97M-V on a cluster": -1.5}, {"member": "Si, at two bonded surface atoms (bare Si and bare Si)", "note": "Its own record lists a doubt.", "r²SCAN+rVV10": -2.11, "CCSD(T) on a cluster": -2.17, "HSE06-D3(BJ)": -2.32, "rev-vdW-DF2": -1.96, "RPBE": -1.17, "ωB97M-V on a cluster": -2.2}], "agreement": {"margin": 0.03, "all methods but RPBE and ωB97M-V on a cluster and CCSD(T) on a cluster": {"on_each_member's_sign": {"agree": 2, "disagree": 0}, "on_each_pair's_order": {"agree": 1, "disagree": 0}}, "all methods": {"on_each_member's_sign": {"agree": 2, "disagree": 0}, "on_each_pair's_order": {"agree": 1, "disagree": 0}}, "HSE06-D3(BJ) against r²SCAN+rVV10": {"on_each_member's_sign": {"agree": 2, "disagree": 0}, "on_each_pair's_order": {"agree": 1, "disagree": 0}, "mean_difference": -0.23, "mean_absolute_difference_as_percent_of_the_mean_size": 13.3, "mean_absolute_difference_in_changes_between_members_as_percent_of_their_mean_size": 5.2}, "rev-vdW-DF2 against r²SCAN+rVV10": {"on_each_member's_sign": {"agree": 2, "disagree": 0}, "on_each_pair's_order": {"agree": 1, "disagree": 0}, "mean_difference": 0.235, "mean_absolute_difference_as_percent_of_the_mean_size": 13.6, "mean_absolute_difference_in_changes_between_members_as_percent_of_their_mean_size": 22.1}, "RPBE against r²SCAN+rVV10": {"on_each_member's_sign": {"agree": 2, "disagree": 0}, "on_each_pair's_order": {"agree": 1, "disagree": 0}, "mean_difference": 0.995, "mean_absolute_difference_as_percent_of_the_mean_size": 57.7, "mean_absolute_difference_in_changes_between_members_as_percent_of_their_mean_size": 14.3}, "ωB97M-V on a cluster against r²SCAN+rVV10": {"on_each_member's_sign": {"agree": 2, "disagree": 0}, "on_each_pair's_order": {"agree": 1, "disagree": 0}, "mean_difference": -0.125, "mean_absolute_difference_as_percent_of_the_mean_size": 7.2, "mean_absolute_difference_in_changes_between_members_as_percent_of_their_mean_size": 9.1}}}]}